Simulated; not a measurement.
{"formula": "Zr3Sn", "space_group": "Pmmn", "property": "orbital make-up of the electronic states", "method": {"name": "r²SCAN, with Löwdin's projections of the states", "program": "our DFT code", "known_error": "In our tests on 61 crystals, our DFT code and VASP agreed within 0.05 eV on a centre and 1 point on a share nine times in ten, but another choice of orbitals often changes a share by 10 to 60% of itself, and typically moves a centre by 0.1 eV, or by 0.3 for an early metal's d and 0.7 for a metal's p."}, "notes": ["Our DFT code projects the states on free atoms' orbitals, made orthogonal by Löwdin's method, and our own script averages over energy, so counts and shares are approximate.", "A shell's centre is the mean energy of the middle 80% of its filled states, over all its element's atoms, and its marks are the means around their 10% and 90% points. Its count includes its share of the bonds, so a formally empty shell has one too.", "Energies are from the Fermi level, and states are counted down to −17 eV. A shell may have gaps between its marks, so its centre is a mean and needn't be a level. Weight in a distant band can pull a mark far out, and the centre too.", "Densities of states are of both spins, and are converged to about 5%, except beside narrow peaks and in dips. Those at the Fermi level are averaged over about 0.1 eV, so beside a steep edge they take in its tail.", "The rest of the states lies in shells that aren't named, such as most elements' outer s, or in no orbital, as between the atoms. Most metals' empty p shells aren't projected on, so their neighbours' counts and shares take in part of that weight.", "These states are calculated without spin–orbit coupling, which would split Sn 5p."], "caution": "The crystal's structure or ground state is in some doubt; see the notes after the results.", "structure": {"origin_choice": 2, "cell": {"a": 5.14, "b": 6.106, "c": 5.715}, "sites": [["Zr", "2a", 0.25, 0.25, 0.1341], ["Zr", "4e", 0.25, 0.0008, 0.6478], ["Sn", "2b", 0.25, 0.75, 0.1643]], "relaxed_in": "r²SCAN", "starting_structure": "a calculated one from the Alexandria database"}, "values": {"filled_shells": {"Zr 4d": {"electrons_per_atom": 3.1, "centre_eV": -1.56, "lower_mark_eV": -3.9, "upper_mark_eV": -0.4}, "Sn 5s": {"electrons_per_atom": 1.3, "centre_eV": -8.14, "lower_mark_eV": -8.7, "upper_mark_eV": -6.2}, "Sn 5p": {"electrons_per_atom": 3.0, "centre_eV": -3.02, "lower_mark_eV": -4.4, "upper_mark_eV": -1.2}}, "states_at_the_fermi_level_per_eV_per_atom": 0.76, "mean_states_per_eV_per_atom_in_ranges_from_the_fermi_level": {"−1.5 to 0 eV": 1.0, "−0.3 to 0 eV": 0.71, "0 to 0.3 eV": 0.82, "0 to 1.5 eV": 0.95}, "shares_at_the_fermi_level_percent": {"Zr 4d": 90, "Sn 5p": 4, "the rest": 5}, "states_at_the_fermi_level_per_eV_per_atom_of_its_element": {"Zr 4d": 0.91, "Sn 5s": 0.01, "Sn 5p": 0.12}}, "ground_state": {"method": "r²SCAN", "program": "our DFT code", "energy_above_hull_meV_per_atom": 46, "magnetic_order": "none"}, "notes_on_the_results": {"notes": ["Within 1.5 eV of the Fermi level the density of states, per eV and atom and averaged over about 0.1 eV, is highest (1.58) at −0.65 eV. It stays above half of that from −1.78 to −0.33 eV, which reaches beyond those 1.5 eV. Within 1.5 eV of the Fermi level it is lowest (0.71) at −0.10 eV.", "The remaining notes are on the crystal's structure and ground state.", "Another structure of this formula, one from the Materials Project in space group Pm-3n, lies 21 meV per atom below the crystal."]}, "run_times": {"this_property": ["Our DFT code, r²SCAN single point with density of states (8 atoms, 252 k-points, 1,716-point k-mesh for the density of states): 38 s on 16 vCPUs (Intel Xeon)."]}}